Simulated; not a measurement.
{"formula": "CaLaAgTe2Se", "space_group": "Cmcm", "property": "band gap under pressure", "method": {"name": "r²SCAN+rVV10, from cells of slightly less and more volume with the shape and atoms relaxed, at 0 K", "program": "dft", "known_error": "In our tests of r²SCAN on nine mostly stiff crystals without moments, the gap's dE/d ln V was on average 1.0 eV from the measured one and its dE/dP 7 meV per GPa, though a soft crystal's error per GPa can be many times that."}, "notes": ["The slopes leave out spin–orbit coupling, which can change them.", "The remaining notes are on the crystal's structure and ground state.", "r²SCAN+rVV10 puts Cu's and Ag's filled d levels too high, so such a compound's gap is typically 0.6 to 1.1 eV too narrow, and can close.", "With spin–orbit coupling a gap in r²SCAN+rVV10 is usually too narrow, so it needn't be nearer the real one than the gap without."], "values": {"gap_slope_with_pressure_meV_per_GPa": -47.1, "gap_slope_with_log_volume_eV": 2.15, "least_direct_gap_slope_with_log_volume_eV": 1.52, "hydrostatic_bulk_modulus_GPa": 45.7}, "structure": {"cell": {"a": 4.375, "b": 14.317, "c": 11.137}, "sites": [["Ag", "4c", 0, 0.4805, 0.25], ["Ca", "4c", 0, 0.7383, 0.25], ["La", "4a", 0, 0, 0], ["Te", "8f", 0, 0.3463, 0.0699], ["Se", "4c", 0, 0.0917, 0.25]], "relaxed_in": "r²SCAN+rVV10", "starting_structure": "a calculated one from the Open Quantum Materials Database"}, "ground_state": {"method": "r²SCAN+rVV10", "program": "dft", "energy_above_hull_meV_per_atom": 99, "band_gap_eV": 1.2, "band_gap_with_spin_orbit_eV": 1.09, "magnetic_order": "none"}, "notes_on_the_results": {"notes": ["With 2% less and more volume (steps of 0.02 in ln V), and the shape and atoms relaxed, the pressure changes by +0.96 and −0.87 GPa, which is a bulk modulus of 45.7 GPa. Each 1% of volume changes a by 0.30%, b by 0.30% and c by 0.40%.", "The r²SCAN+rVV10 gap changes by −43 meV when squeezed and by +43 meV when stretched, so dE/d ln V is 2.15 eV and dE/dP is −47.1 meV per GPa.", "The least direct gap changes by −31 meV when squeezed and by +29 meV when stretched, so its dE/d ln V is 1.52 eV and its dE/dP is −33.3 meV per GPa."]}, "run_times": {"this_property": ["r²SCAN+rVV10 relaxation in a fixed cell, 6 runs (12 atoms, 120 k-points): from 9 s (1 step) to 47 s (6 steps) on 16 vCPUs, summing to 2.4 min.", "r²SCAN+rVV10 single point with band energies, 3 runs (12 atoms, 24 k-points, bands at 54 k-points): 9 to 28 s each on 16 vCPUs (AMD EPYC), summing to 46 s.", "Together these used 50 vCPU-minutes."]}}